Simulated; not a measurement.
{"material": "amorphous SiO₂/largely crystalline HfO₂ with an oxide layer of 50% Pm and 50% Zr, at 3.6×10¹⁴ cations/cm²", "family": "thinner and thicker dipole layers between amorphous silica and largely crystalline hafnia", "design": {"dopant": "Pm", "codopant": "Zr", "share": 50, "cations": 4}, "added_cations_1e14_per_cm2": {"Pm": 1.81, "Zr": 1.81}, "method": "Learned potentials made this structure. NEP89 quenched the two films, and PET-MAD relaxed them, and then, with every mass set to 25 u, melted the middle of the stack at 5000 K, held it at 3200 K for 4.5 ps, cooled it to 1400 K in 9 ps and then to 100 K, and relaxed it. r²SCAN in our DFT code at 500 eV (PAW, Γ point, dipole correction) then relaxed it for up to 12 steps, towards 0.12 eV/Å. Atoms tagged 0 stayed where the potentials put them, and those tagged 2 moved as one body. The undoped stacks' and crystalline oxides' values were calculated beforehand in our DFT code, with the same PAW files. A threshold shift is the vacuum step of a blank, which is the same stack with a layer of HfO₂, less this stack's. The learned potential is poor for open 4f shells, so it melted La in place of Pm, and only the DFT relaxation tells the two apart. There Pm is trivalent, with its 4f electrons held in the core, so their levels are left out of the gap. The blank's layer has as many cations as this one. What HSE06 adds to the blank is taken from a blank with eight. No cell was tested for whether bonds still join the silica to the hafnia.", "check_against_measurements": "At this dose the method failed its check. With La, Al and Y, mean shifts from the blank were 0.165 V off, where predicting no shift gives 0.166, though the three came out in the measured order. From the stack with no layer, which wasn't the check's zero, they were 0.05 V off. The measured values were interpolated or scaled from other doses, and the other elements and quantities are unchecked at this one. No measured shift was compared for Pm. No measured shift was compared for Zr.", "limits": "There is no silicon channel, gate metal or fixed charge, and the layer was put at the interface by hand. The potentials have no explicit long-range electrostatics. PET-MAD's energies favour large dipoles more than r²SCAN's do, so it probably exaggerates differences between layers. The slab's free faces can set its gap. The melt's height is fixed by an assumed volume for each oxide, which the added thickness mostly repeats.", "note": "This is one small glass. Its step scatters from glass to glass by 0.6 to 1.2 V, depending on the layer, so only the mean of many is a prediction. A state's shares are as our DFT code divides it among the atoms, and another division would give other shares.", "caution": "Some of these results are doubtful; see the notes after them.", "zero_of_the_shifts": "The blank only adds HfO₂ to HfO₂, which should shift nothing, yet its vacuum step lies 0.21 ± 0.05 V from that of the stack with no layer, for an unknown cause. So the zero of these shifts is unsure by about that much, and those from the blank were mostly more negative than the measured ones.", "threshold_shift_of_all_cells_V": {"mean": -0.258, "standard_error": 0.069, "cells": 127, "mean_from_the_stack_with_no_layer": -0.045}, "r2SCAN": {"vacuum_step_hafnia_less_silica_eV": -1.313, "slab_gap_eV": 4.298, "highest_filled_state_shares": {"O": 0.94, "Si": 0.03, "Hf": 0.02, "Zr": 0.0, "Pm": 0.01}, "lowest_empty_state_shares": {"O": 0.4, "Si": 0.0, "Hf": 0.59, "Zr": 0.0, "Pm": 0.0}, "threshold_shift_V": 0.552, "largest_force_left_eV_per_angstrom": 0.116, "dopants": {"Pm": {"effective_coordination_number": 5.12, "oxygen_bond_angstrom": 2.344, "share_of_its_oxygens_on_Si": 0.4, "share_of_its_oxygens_on_Hf": 0.6}, "Zr": {"effective_coordination_number": 5.34, "oxygen_bond_angstrom": 2.078, "share_of_its_oxygens_on_Si": 0.67, "share_of_its_oxygens_on_Hf": 0.5}}, "Si_O_Si_bridges": 43, "oxygens_on_one_Si": 10, "O_O_bonds": 0}, "structure_from_the_learned_potentials": {"cell_angstrom": [10.5, 10.5, 28.0], "elements": "O Si O O O Si Si Si Si O O Si O O Si O O Si O O O Si O O O O O Si Si Si O O O O O Si O Si O Si O O O Si Si O O O Si Si O O Si O Si O O O O O O Si O O Si O O O O O O Si Hf O O Hf O Hf O Hf O O Hf O Hf O O O O O Hf Hf Hf O O Hf O O O Hf O Hf O Hf O O O O Hf Hf Hf Hf O Hf O O O Hf O O O O O Hf O Hf O O O O Hf O O O O Hf O O O O O Hf O O O Zr O O Pm O Zr Pm O O O", "tags": "00010110100001111010110111100011010001011100000110011110100001100101011122221121112222111111222122112222111122111222211221212211111221112122221111111111111", "positions_angstrom": [[9.705, 2.914, 5.44], [5.353, 4.503, 6.851], [2.316, 9.972, 5.965], [6.225, 3.287, 10.651], [0.91, 6.389, 7.78], [9.05, 7.555, 12.369], [5.47, 8.976, 11.095], [0.956, 6.766, 6.181], [7.459, 7.119, 15.253], [6.154, 0.969, 8.046], [7.594, 1.298, 5.878], [10.492, 2.656, 8.59], [0.578, 3.699, 7.495], [6.216, 8.294, 9.808], [4.794, 2.602, 11.102], [1.755, 7.489, 10.098], [2.402, 10.081, 10.128], [9.18, 1.547, 6.216], [5.368, 10.417, 10.402], [6.654, 5.392, 6.471], [1.298, 3.448, 11.981], [2.414, 8.682, 10.969], [1.204, 1.643, 8.968], [1.379, 9.161, 12.213], [9.297, 9.24, 12.477], [6.347, 3.072, 14.485], [6.72, 5.683, 15.258], [7.882, 5.614, 7.477], [3.874, 9.891, 6.501], [2.011, 6.292, 8.966], [8.087, 7.442, 13.735], [6.459, 5.904, 10.324], [5.508, 2.968, 6.334], [9.299, 3.433, 12.716], [10.183, 0.298, 5.867], [0.75, 9.684, 6.43], [4.953, 0.424, 5.798], [7.332, 7.163, 9.74], [9.308, 1.839, 7.815], [2.388, 4.586, 11.439], [10.331, 10.245, 10.299], [3.798, 3.814, 11.43], [0.666, 5.363, 5.358], [6.073, 1.426, 6.48], [3.725, 6.947, 6.664], [9.153, 5.271, 6.632], [5.13, 4.514, 8.472], [2.03, 4.941, 9.849], [10.337, 2.77, 11.69], [10.303, 4.247, 6.173], [4.221, 5.457, 6.206], [9.958, 3.01, 10.113], [1.097, 0.082, 9.331], [10.298, 6.668, 12.641], [6.329, 4.484, 9.589], [3.804, 10.355, 8.065], [8.501, 7.016, 16.528], [2.442, 7.147, 5.728], [4.506, 8.368, 6.426], [0.769, 9.697, 8.063], [0.193, 8.203, 5.964], [6.112, 1.673, 13.728], [6.346, 9.016, 12.417], [7.91, 7.113, 8.127], [4.909, 0.551, 9.015], [2.42, 5.797, 12.453], [7.689, 4.542, 8.698], [4.25, 1.893, 9.735], [3.37, 6.848, 8.26], [3.949, 8.414, 11.402], [8.484, 7.367, 10.864], [0.058, 10.121, 11.887], [0.874, 6.581, 22.204], [0.865, 2.579, 20.635], [0.873, 5.104, 20.82], [4.372, 1.327, 22.216], [9.205, 9.908, 15.093], [2.605, 10.238, 17.451], [2.623, 5.431, 22.636], [0.83, 2.31, 18.541], [2.627, 3.689, 18.935], [4.272, 6.168, 16.889], [6.121, 3.99, 21.11], [6.124, 0.179, 22.642], [0.87, 1.324, 22.215], [7.87, 10.358, 20.821], [6.329, 1.298, 18.099], [1.09, 1.03, 16.751], [2.611, 8.962, 19.014], [2.627, 6.458, 18.762], [5.928, 4.951, 17.039], [4.389, 2.302, 18.467], [7.872, 6.58, 22.206], [4.368, 7.828, 20.628], [0.872, 10.359, 20.814], [9.702, 5.13, 17.218], [2.62, 2.621, 22.59], [7.867, 2.581, 20.63], [4.345, 3.651, 16.997], [9.791, 10.22, 16.927], [6.124, 7.87, 22.583], [7.871, 1.329, 22.214], [4.373, 10.355, 20.827], [2.622, 3.989, 21.114], [9.618, 3.77, 18.989], [2.567, 1.178, 18.873], [9.809, 4.913, 15.133], [6.081, 3.733, 18.946], [6.121, 9.242, 21.111], [9.621, 9.245, 21.1], [5.872, 10.124, 16.858], [2.625, 4.969, 17.249], [7.85, 9.651, 17.355], [4.372, 6.575, 22.211], [2.615, 7.873, 22.581], [9.614, 2.625, 22.592], [7.867, 7.83, 20.621], [0.878, 7.59, 18.51], [0.939, 6.26, 16.902], [9.623, 5.436, 22.634], [4.371, 5.104, 20.82], [9.328, 2.217, 15.36], [9.622, 7.876, 22.571], [4.405, 7.536, 18.466], [4.368, 2.577, 20.631], [2.62, 9.241, 21.106], [2.282, 4.605, 15.225], [9.486, 1.31, 18.268], [9.739, 9.031, 18.905], [6.328, 6.493, 18.305], [7.93, 7.909, 18.455], [9.623, 0.181, 22.631], [6.122, 5.429, 22.634], [9.578, 6.511, 18.715], [5.949, 0.44, 14.874], [7.868, 2.568, 18.521], [2.617, 0.179, 22.634], [6.011, 8.957, 18.91], [7.871, 5.108, 20.818], [0.874, 7.83, 20.617], [6.119, 2.622, 22.585], [9.62, 3.992, 21.115], [6.585, 8.492, 15.432], [4.179, 0.908, 16.943], [0.968, 8.969, 16.948], [7.563, 9.768, 13.907], [7.87, 3.989, 16.998], [5.003, 1.787, 12.519], [0.997, 2.766, 14.905], [0.793, 3.692, 17.113], [8.337, 3.593, 14.504], [1.299, 6.476, 14.268], [4.202, 8.911, 16.976], [7.522, 1.135, 13.117], [0.114, 1.206, 12.33]]}, "structure_after_r2SCAN": {"cell_angstrom": [10.5, 10.5, 28.0], "elements": "O Si O O O Si Si Si Si O O Si O O Si O O Si O O O Si O O O O O Si Si Si O O O O O Si O Si O Si O O O Si Si O O O Si Si O O Si O Si O O O O O O Si O O Si O O O O O O Si Hf O O Hf O Hf O Hf O O Hf O Hf O O O O O Hf Hf Hf O O Hf O O O Hf O Hf O Hf O O O O Hf Hf Hf Hf O Hf O O O Hf O O O O O Hf O Hf O O O O Hf O O O O Hf O O O O O Hf O O O Zr O O Pm O Zr Pm O O O", "tags": "00010110100001111010110111100011010001011100000110011110100001100101011122221121112222111111222122112222111122111222211221212211111221112122221111111111111", "positions_angstrom": [[9.705, 2.914, 5.44], [5.353, 4.503, 6.851], [2.316, 9.972, 5.965], [6.198, 3.292, 10.625], [0.91, 6.389, 7.78], [9.044, 7.6, 12.163], [5.416, 8.938, 10.995], [0.956, 6.766, 6.181], [7.393, 7.212, 14.962], [6.154, 0.969, 8.046], [7.594, 1.298, 5.878], [10.492, 2.656, 8.59], [0.578, 3.699, 7.495], [6.055, 8.256, 9.653], [4.733, 2.649, 11.003], [1.721, 7.508, 10.058], [2.4, 10.085, 10.138], [9.18, 1.547, 6.216], [5.353, 10.421, 10.398], [6.654, 5.392, 6.471], [1.296, 3.528, 12.009], [2.392, 8.667, 10.948], [1.204, 1.643, 8.968], [1.376, 9.144, 12.213], [9.297, 9.262, 12.312], [6.316, 3.132, 14.191], [6.667, 5.778, 14.937], [7.882, 5.614, 7.477], [3.874, 9.891, 6.501], [2.011, 6.292, 8.966], [8.106, 7.494, 13.517], [6.459, 5.92, 10.32], [5.508, 2.968, 6.334], [9.357, 3.362, 12.758], [10.183, 0.298, 5.867], [0.75, 9.684, 6.43], [4.953, 0.424, 5.798], [7.248, 7.199, 9.661], [9.308, 1.839, 7.815], [2.379, 4.656, 11.401], [10.344, 10.284, 10.275], [3.785, 3.888, 11.346], [0.666, 5.363, 5.358], [6.073, 1.426, 6.48], [3.725, 6.947, 6.664], [9.153, 5.271, 6.632], [5.13, 4.514, 8.472], [1.983, 4.931, 9.815], [10.371, 2.773, 11.67], [10.303, 4.247, 6.173], [4.221, 5.457, 6.206], [9.971, 3.032, 10.112], [1.112, 0.086, 9.316], [10.251, 6.644, 12.358], [6.33, 4.502, 9.583], [3.804, 10.355, 8.065], [8.446, 7.138, 16.223], [2.442, 7.147, 5.728], [4.506, 8.368, 6.426], [0.769, 9.697, 8.063], [0.193, 8.203, 5.964], [6.086, 1.721, 13.46], [6.353, 8.924, 12.263], [7.91, 7.113, 8.127], [4.909, 0.551, 9.015], [2.43, 5.938, 12.31], [7.689, 4.542, 8.698], [4.217, 1.907, 9.658], [3.37, 6.848, 8.26], [3.919, 8.392, 11.369], [8.428, 7.505, 10.694], [0.086, 10.145, 11.853], [0.85, 6.873, 21.802], [0.841, 2.87, 20.234], [0.849, 5.396, 20.418], [4.347, 1.619, 21.814], [9.249, 10.041, 14.706], [2.581, 10.517, 17.041], [2.599, 5.722, 22.234], [0.838, 2.569, 18.184], [2.616, 3.959, 18.557], [4.249, 6.416, 16.535], [6.097, 4.282, 20.708], [6.099, 0.47, 22.24], [0.846, 1.615, 21.814], [7.845, 10.649, 20.42], [6.31, 1.555, 17.776], [1.101, 1.368, 16.33], [2.579, 9.248, 18.612], [2.571, 6.739, 18.361], [5.885, 5.202, 16.765], [4.378, 2.56, 18.092], [7.848, 6.871, 21.804], [4.344, 8.119, 20.226], [0.847, 10.651, 20.412], [9.679, 5.397, 16.925], [2.596, 2.912, 22.188], [7.843, 2.872, 20.228], [4.318, 3.902, 16.63], [9.753, 10.607, 16.487], [6.1, 8.162, 22.182], [7.847, 1.62, 21.812], [4.348, 10.647, 20.425], [2.597, 4.28, 20.712], [9.566, 4.065, 18.609], [2.553, 1.438, 18.484], [9.804, 4.999, 14.852], [6.068, 3.995, 18.564], [6.097, 9.534, 20.71], [9.596, 9.536, 20.698], [5.841, 10.35, 16.576], [2.6, 5.22, 16.875], [7.852, 9.947, 16.954], [4.348, 6.866, 21.809], [2.591, 8.164, 22.179], [9.59, 2.916, 22.19], [7.843, 8.121, 20.219], [0.845, 7.912, 18.102], [0.89, 6.551, 16.495], [9.598, 5.727, 22.232], [4.347, 5.395, 20.419], [9.141, 2.218, 15.387], [9.598, 8.167, 22.169], [4.35, 7.801, 18.08], [4.344, 2.868, 20.229], [2.596, 9.533, 20.704], [2.229, 4.796, 14.893], [9.526, 1.56, 18.042], [9.705, 9.321, 18.505], [6.285, 6.779, 17.976], [7.929, 8.19, 18.065], [9.599, 0.472, 22.23], [6.098, 5.72, 22.232], [9.581, 6.808, 18.382], [5.954, 0.522, 14.604], [7.888, 2.77, 18.145], [2.593, 0.47, 22.233], [5.982, 9.243, 18.499], [7.847, 5.399, 20.417], [0.85, 8.121, 20.216], [6.094, 2.913, 22.183], [9.596, 4.284, 20.713], [6.551, 8.584, 15.176], [4.191, 1.163, 16.586], [0.922, 9.308, 16.554], [7.544, 9.831, 13.654], [7.841, 4.221, 16.647], [4.867, 1.788, 12.385], [0.838, 3.058, 14.648], [0.766, 3.979, 16.797], [8.233, 3.663, 14.458], [1.182, 6.598, 14.012], [4.141, 9.157, 16.585], [7.449, 1.157, 12.78], [0.208, 1.225, 12.301]]}, "notes_on_the_results": {"known_limit": "Where our DFT code holds a lanthanide's 4f shell in the core, it uses pslibrary's PAW files with an added f projector. That projector was set by agreement with VASP, so a repeat in VASP isn't wholly independent. "}, "run_times": ["melt and quench of 2 cells with the learned potential PET-MAD, 64 runs (155 atoms): 2,363 to 4,359 s each on 4 vCPUs (AMD EPYC, Intel Xeon).", "r²SCAN relaxation in our DFT code, 127 runs (155 atoms): 109 to 729 s each on 16 vCPUs (AMD EPYC, Intel Xeon).", "HSE06 single point in our DFT code, 4 runs (155 atoms): 402 to 594 s each on 16 vCPUs (AMD EPYC)."]}